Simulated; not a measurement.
{"formula": "Ga2Se3", "space_group": "I4_1md", "property": "Seebeck coefficient against doping and temperature", "of": {"carriers": "holes"}, "method": {"name": "Boltzmann equation at a constant relaxation time, on HSE06's bands with spin–orbit coupling, as our own script fitted them to its levels and r²SCAN's", "program": "The DFT code and BoltzTraP2 26.3.1", "known_error": "In our only tests with gaps over 1 eV in r²SCAN, on three oxides and TiCoSb, whose gaps reach 2.2 eV, it fell short of all 14 measured coefficients, typically by a third."}, "notes": ["BoltzTraP2 interpolated the bands from 136 k-points that symmetry leaves distinct, and misses further points near the edges by about 1 meV.", "Each mass is that of one parabolic band with as many holes and the same conductivity or Seebeck coefficient.", "The values without an axis are for grains of all orientations side by side.", "While one sign of carrier conducts, the coefficient depends on how the relaxation time changes with energy, and not on its length. The second set of values has scattering in proportion to the density of states, which in doped crystals missed measurements by more, nearly always falling short, and sometimes had the wrong sign.", "Doping only moves the Fermi level in the static crystal's bands, which is crude at 10²¹ per cm³. Phonon drag and polarons are left out, and whether the crystal can be so doped or so heated isn't calculated.", "The remaining notes are on the crystal's structure and ground state.", "The gap in r²SCAN+rVV10 is typically 20 to 30% too narrow, by our tests."], "caution": "The crystal's structure or ground state is in some doubt; see the notes after the results.", "values": {"net_doping_per_cm3": [1e+18, 1e+19, 1e+20, 1e+21], "seebeck_coefficient_microvolt_per_K": {"300 K": [438, 250, 117, 52], "600 K": [584, 389, 217, 95], "900 K": [668, 471, 283, 126]}, "seebeck_coefficient_with_scattering_by_density_of_states_microvolt_per_K": {"300 K": [354, 167, 40, 18], "600 K": [472, 278, 111, 34], "900 K": [551, 355, 172, 52]}, "seebeck_coefficient_by_axis_microvolt_per_K": {"a": {"300 K": [435, 247, 115, 55], "600 K": [583, 388, 218, 99], "900 K": [670, 473, 286, 130]}, "c": {"300 K": [462, 274, 128, 37], "600 K": [591, 395, 213, 70], "900 K": [655, 457, 266, 98]}}, "conductivity_over_relaxation_time_1e18_per_ohm_m_s": {"300 K": [0.043, 0.41, 3.1, 25], "600 K": [0.032, 0.32, 2.9, 24], "900 K": [0.027, 0.27, 2.6, 22]}, "conductivity_over_relaxation_time_by_axis_1e18_per_ohm_m_s": {"a": {"300 K": [0.056, 0.53, 4.0, 33], "600 K": [0.041, 0.41, 3.7, 32], "900 K": [0.035, 0.35, 3.4, 29]}, "c": {"300 K": [0.015, 0.15, 1.4, 10], "600 K": [0.013, 0.13, 1.3, 9.1], "900 K": [0.011, 0.11, 1.1, 7.8]}}, "fermi_level_below_the_valence_band_top_eV": {"300 K": [-0.07, 0.0, 0.09, 0.28], "600 K": [-0.21, -0.09, 0.05, 0.27], "900 K": [-0.38, -0.2, -0.01, 0.24]}, "conductivity_mass_in_electron_masses": {"300 K": [0.66, 0.69, 0.9, 1.1], "600 K": [0.88, 0.89, 0.97, 1.2], "900 K": [1.0, 1.0, 1.1, 1.3]}, "seebeck_mass_in_electron_masses": {"300 K": [0.65, 0.68, 0.94, 1.8], "600 K": [1.0, 1.0, 1.2, 1.7], "900 K": [1.3, 1.3, 1.4, 1.6]}, "highest_power_factor_over_relaxation_time_1e10_W_per_m_K2_s": {"300 K": 7.0, "600 K": 22, "900 K": 35}, "doping_at_that_power_factor_per_cm3": {"300 K": 7e+20, "600 K": 8e+20, "900 K": 8e+20}, "seebeck_coefficient_at_that_power_factor_microvolt_per_K": {"300 K": 63, "600 K": 108, "900 K": 143}, "with_a_coefficient_of_at_least_100_microvolt_per_K": {"highest_power_factor_over_relaxation_time_1e10_W_per_m_K2_s": {"300 K": 5.0}, "doping_at_that_power_factor_per_cm3": {"300 K": 2e+20}, "seebeck_coefficient_at_that_power_factor_microvolt_per_K": {"300 K": 101}}, "gap_of_these_bands_eV": 2.71}, "structure": {"cell": {"a": 7.072, "c": 10.95}, "sites": [["Ga", "8b", 0, 0.2328, 0], ["Se", "4a", 0, 0, 0.6212], ["Se", "8b", 0, 0.2454, 0.22]], "relaxed_in": "r²SCAN+rVV10", "starting_structure": "a calculated one from the Open Quantum Materials Database"}, "ground_state": {"method": "r²SCAN+rVV10", "program": "dft", "energy_above_hull_meV_per_atom": 27, "magnetic_order": "none"}, "notes_on_the_results": {"notes": ["The bands are r²SCAN's, corrected by a fit to HSE06's own levels at 35 k-points. Near the edges the fit misses a point that is left out of it by about 4 meV, on average.", "The bands have a gap of 2.71 eV, against a gap of 2.22 eV in r²SCAN with spin–orbit coupling.", "Within 0.3 eV of their top, the valence bands have maxima at Γ (one valley) and at Γ (one valley, 0.14 eV lower).", "The highest power factor is sought among the dopings of 10¹⁷ to 10²¹ per cm³ that give the coefficient the carriers' own sign, and leave the Fermi level within 0.5 eV of the gap. At 300 K its coefficient is under 100 μV/K in size, so the carriers' own conduction of heat would leave a poor thermoelectric.", "The remaining notes are on the crystal's structure and ground state.", "The crystal lies 27 meV per atom above another structure of this formula, a measured one (COD 2020137) in space group Cc."]}, "run_times": {"this_property": ["r²SCAN single point, 2 runs (10 atoms): 11 s (75 k-points) and 15 s (144 k-points) on 4 vCPUs (AMD EPYC).", "r²SCAN single point with band energies, 2 runs (10 atoms, 75 k-points): 15 s (bands at 18 k-points) and 20 s (bands at 42 k-points) on 4 vCPUs (AMD EPYC).", "r²SCAN+SOC single point with band energies, 5 runs (10 atoms, 75 k-points): from 15 s (bands at 3 k-points) to 67 s (bands at 89 k-points) on 16 vCPUs (AMD EPYC), summing to 2.6 min.", "Gaussian-process model of a hybrid's correction to the bands, 3 runs: 1 to 2 s each on 4 vCPUs (AMD EPYC), summing to 5 s.", "HSE06+SOC single point with band energies, 2 runs (10 atoms, 16 k-points, light settings): 2.7 min (bands at 12 k-points) and 3.8 min (bands at 18 k-points) on 16 vCPUs (AMD EPYC).", "BoltzTraP2, band interpolation and Boltzmann transport (10 atoms, 18 bands, 136 irreducible k-points): 11 s on 4 vCPUs (AMD EPYC).", "BoltzTraP2, band interpolation and search for valleys (10 atoms, 18 bands, 136 irreducible k-points): 11 s on 4 vCPUs (AMD EPYC).", "Together these used 2.5 vCPU-hours."]}}